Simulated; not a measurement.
{"formula": "BaTh(PO4)2", "space_group": "C2", "property": "relaxed structure and formation energy", "method": {"name": "r²SCAN", "program": "our DFT code", "known_error": "On oxides and halides in our tests, it missed measured formation enthalpies by 0.07 eV per atom and volumes by 1% on average. Its competing phases and elements may have used any of our builds. Put on one zero, their energies agreed within 0.13 meV per atom in nine of ten, but about one magnetic run in fifty ended in another state."}, "notes": ["A learned potential took the relaxation's first steps, and DFT finished it. No distortion of lower symmetry was looked for, except any that an order of spins or orbitals brings, so the crystal may be unstable against one.", "The values with spin–orbit coupling rest on a further run, with no atom moved. All the others leave it out. In our tests on ThN and ThTe, the coupling raised the formation energy by 0.01 eV per atom in our DFT code, but by 0.06 and 0.03 in VASP.", "The hull is built from a list of measured and predicted phases of these elements, in the same method. Most of those were relaxed by a learned potential and then loosely by DFT, which in a few left the potential's cell as it was.", "In our tests the cohesive energies of Th to Cm missed by up to 1 eV per atom.", "A label such as O1 counts that element's sites, in the structure's order.", "The formation energy is relative to bcc Ba, fcc Th, black P (measured enthalpies usually start from red P or else from white P, which lies higher) and O₂ molecules.", "Thorium has no stable isotope, so this crystal is radioactive.", "The gap in r²SCAN is typically 20 to 30% too narrow, by our tests."], "caution": "Some of these results are doubtful; see the notes after them.", "values": {"formation_energy_eV_per_atom": -3.196, "energy_above_hull_meV_per_atom": 23, "cohesive_energy_eV_per_atom": 6.32, "band_gap_eV": 5.55, "gap_is_direct": false, "least_direct_gap_eV": 5.68, "density_g_per_cm3": 5.3, "volume_Å3_per_atom": 14.59, "magnetic_order": "none", "formation_energy_with_spin_orbit_eV_per_atom": -3.197, "band_gap_with_spin_orbit_eV": 5.48, "least_direct_gap_with_spin_orbit_eV": 5.6, "dimensions_of_bonding": 3, "is_polar": true, "nearest_neighbours_Å": {"P–O": 1.51, "Th–O": 2.34, "Ba–O": 2.73}, "neighbours": {"Ba": "10 O (8 at 2.73 to 2.88 and 2 at 3.31 Å)", "Th": "8 O at 2.34 to 2.62 Å [distorted ThO₈ triangular dodecahedron]", "P": "4 O at 1.51 to 1.57 Å", "O1 and O2": "1 P at 1.54 to 1.55 Å, 1 Th at 2.34 to 2.37 Å and 1 Ba at 2.84 to 2.88 Å", "O3": "1 P at 1.51 Å and 3 Ba (1 at 2.73, 1 at 2.86 and 1 at 3.31 Å)", "O4": "1 P at 1.57 Å and 2 Th at 2.44 and 2.62 Å"}, "shortest_distances_of_other_pairs_Å": {"Ba–P": 3.45}, "lowest_mixture_of_other_formulas": [{"formula": "Ba2P2O7", "space_group": "Pnma", "share_of_atoms": 0.458, "formation_energy_eV_per_atom": -3.018, "structure_is_from": "the Materials Project"}, {"formula": "Th4(PO4)4(P2O7)", "space_group": "Pmc2_1", "share_of_atoms": 0.458, "formation_energy_eV_per_atom": -3.131, "structure_is_from": "the Materials Project"}, {"formula": "ThO2", "space_group": "Fm-3m", "share_of_atoms": 0.083, "formation_energy_eV_per_atom": -4.194, "structure_is_from": "the Materials Project"}], "energy_above_that_mixture_meV_per_atom": -28}, "structure": {"cell": {"a": 7.874, "b": 5.171, "c": 8.612, "beta": 92.91}, "sites": [["Ba", "2a", 0, 0, 0], ["Th", "2b", 0, 0.0429, 0.5], ["P", "4c", 0.1057, 0.4784, 0.2662], ["O", "4c", 0.0523, 0.3013, 0.7248], ["O", "4c", 0.0582, 0.7629, 0.2957], ["O", "4c", 0.1822, 0.4473, 0.1099], ["O", "4c", 0.2207, 0.3823, 0.4087]], "relaxed_in": "r²SCAN", "before_relaxation": {"source": "a calculated one from the Open Quantum Materials Database", "space_group": "C2", "cell": {"a": 7.845, "b": 5.156, "c": 8.613, "beta": 92.95}, "sites": [["Ba", "2a", 0, 0, 0], ["Th", "2b", 0, 0.0504, 0.5], ["P", "4c", 0.1046, 0.4819, 0.263], ["O", "4c", 0.0576, 0.3096, 0.7276], ["O", "4c", 0.0616, 0.7705, 0.2931], ["O", "4c", 0.1811, 0.4475, 0.1059], ["O", "4c", 0.2192, 0.3811, 0.4075]]}}, "notes_on_the_results": {"notes": ["Through its 10 O, Ba shares edges with 6 Ba, 2 Th and 4 P, and corners with 2 P. Through its 8 O, Th shares edges with 2 Ba and 2 P, and corners with 4 Th and 4 P. Through its 4 O, P shares edges with 2 Ba and 1 Th, and corners with 1 Ba and 2 Th.", "The crystal lies 23 meV per atom above another structure of this formula, one from the Materials Project in space group C2/c. That structure has a formation energy of −3.219 eV per atom and 13.5 Å³ per atom, and is listed with 24 atoms in its primitive cell. On its own mesh of k-points, that structure's gap is 5.8 eV in r²SCAN. The Materials Project or the COD lists a sample in that space group.", "No moments survive from a start with parallel spins.", "The band gap is indirect, from the zone-boundary point k = (1, 0, 0) to a point near k = (0.15, 0.37, −0.31). The least direct gap lies at a point near k = (0.07, 0.32, −0.45). Here k is in the reciprocal axes of the conventional cell."]}, "run_times": {"relaxation_and_ground_state": ["The learned potential PET-MAD, first guess at the structure, which DFT may not use (12 atoms): 11 s on 4 vCPUs (AMD EPYC).", "Our DFT code, r²SCAN single point, 3 runs (12 atoms): from 13 s (36 k-points) to 37 s (256 k-points) on 4 vCPUs (Intel Xeon), summing to 85 s.", "Our DFT code, r²SCAN relaxation (12 atoms, 64 k-points, 6 steps): 23 s on 4 vCPUs (Intel Xeon).", "Our DFT code, r²SCAN single point with band energies (12 atoms, 50 k-points, bands at 122 k-points): 11 s on 16 vCPUs (Intel Xeon).", "Our DFT code, r²SCAN single point with band energies, 2 runs (12 atoms, 50 k-points): 17 s (bands at 15 k-points) and 25 s (bands at 33 k-points) on 4 vCPUs (Intel Xeon).", "Our DFT code, r²SCAN+SOC single point with band energies (12 atoms, 36 k-points, bands at 13 k-points): 15 s on 16 vCPUs (Intel Xeon).", "Together these used 18 vCPU-minutes."]}}